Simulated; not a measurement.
{"formula": "Eu3AuO6", "space_group": "P-1", "property": "Mössbauer parameters", "of": {"nucleus": "151Eu"}, "method": {"name": "r²SCAN", "program": "dft", "known_error": "In our tests its isomer shifts missed 26 measured ones by 1.3 mm/s on average, of a range of 14."}, "notes": ["The parameters are for atoms at rest. Velocities are for the γ ray of 21.54 keV. The coupling is eQVzz, for the ground level's tabulated quadrupole moment Q of +903 mb (Stone, IAEA, INDC(NDS)-0833, 2021). A site's number counts its element's sites in the structure's order.", "The isomer shift is against EuF₃, from the density at the nucleus by a straight line that is fitted to the measured shifts of 26 sites. It spreads the shifts of Eu(II) about half as widely again as they are measured. For Eu(III) it has held only in oxides and a fluoride. Beside Cl and Br, r²SCAN left that ion partly divalent, and its shift 4 mm/s too low. We haven't compared this nucleus's calculated couplings with measured ones.", "Spin–orbit coupling is left out, which can move the gradients at and beside Eu and Au. In our tests it moved some heavy elements' by next to nothing, and Bi's in Bi₂Se₃ by over half.", "The gradients are those of the magnetic state, whose order, uneven filling of the orbitals or slight distortion can give a site a gradient or an asymmetry that the structure's symmetry forbids.", "The line was fitted to shifts from −13.6 to +0.8 mm/s, so one outside that range may be further off.", "The remaining notes are on the crystal's structure and ground state.", "r²SCAN puts Eu's filled 4f levels too high, which narrows the gap of a compound of divalent Eu or closes it, and its volume can be 5% too small. It also binds trivalent Eu too weakly, by about 0.6 eV for each Eu atom beyond its usual error, in our test against measurement.", "Beside the open 4f shell of trivalent Ce, Eu or Yb, the gap in r²SCAN usually opens at the 4f levels, and was 4 to 8 times too narrow in our tests on five oxides.", "r²SCAN can choose the wrong magnetic order, or give one to a crystal that really has none."], "caution": "The crystal's structure or ground state is in some doubt; see the notes after the results.", "structure": {"cell": {"a": 3.732, "b": 5.598, "c": 7.016, "alpha": 91.1, "beta": 103.29, "gamma": 90.82}, "sites": [["Eu", "1a", 0, 0, 0], ["Eu", "2i", 0.3867, 0.4741, 0.7313], ["Au", "1b", 0, 0, 0.5], ["O", "2i", 0.1269, 0.7884, 0.2943], ["O", "2i", 0.16, 0.2976, 0.3833], ["O", "2i", 0.4859, 0.7456, 0.9801]], "relaxed_in": "r²SCAN", "starting_structure": "a measured one from the Crystallography Open Database"}, "values": {"sites": {"Eu1": {"isomer_shift_mm_per_s": 0.9, "quadrupole_coupling_mm_per_s": null}, "Eu2": {"isomer_shift_mm_per_s": 1.5, "quadrupole_coupling_mm_per_s": null}}, "mean_isomer_shift_mm_per_s": 1.3}, "ground_state": {"method": "r²SCAN", "program": "dft", "energy_above_hull_meV_per_atom": 0, "magnetic_order": "ferromagnetic"}, "notes_on_the_results": {"notes": ["At Eu1 the calculation gives a quadrupole coupling eQVzz of +31.93 mm/s, from Vzz = +25.4 at 66° to its shortest bond (to O) and η = 0.14, with Vzz in 10²¹ V/m².", "At Eu2 the calculation gives a quadrupole coupling eQVzz of +6.31 mm/s, from Vzz = +5.02 at 61° to its shortest bond (to O) and η = 0.81, with Vzz in 10²¹ V/m².", "No quadrupole coupling is given as a value, since the f shell isn't half full, and this calculation can't be relied on for which of its orbitals are filled.", "No hyperfine field is given, since in our tests at Eu and Gd its contact part was 3 to 8 times the whole measured field.", "The remaining notes are on the crystal's structure and ground state.", "Its Eu has a moment of about 6 μB, which marks it as trivalent, or nearly so. The real trivalent ion has no moment in its ground state, since its orbital moment, which is left out here, cancels its spin. r²SCAN also puts its one empty majority-spin 4f level at or just above the Fermi level, which closes any real gap or makes it far too narrow."]}, "run_times": {"this_property": ["r²SCAN single point with electric field gradients (10 atoms, 320 k-points, spin-polarised): 65 s on 16 vCPUs (AMD EPYC)."]}}